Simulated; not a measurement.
{"formula": "KDyP4O12", "space_group": "C2/c", "property": "effective masses", "method": {"name": "r²SCAN without spin–orbit coupling or phonons, as the bare bands' conductivity masses, averaged over each edge's carriers at 300 K", "program": "Our DFT code and BoltzTraP2 26.3.1"}, "notes": ["A carrier's mass is the harmonic mean over directions.", "The distance to the next band is the least at one k-point, among the states within 0.1 eV of the edge.", "Real 4f levels, which are left out, can lie within the gap, and then take the place of a band edge.", "Values are capped at 50 mₑ. A heavier mass is only rough, and the interpolation's noise can make it far too light.", "The remaining notes are on the crystal's structure and ground state.", "Dy is calculated as trivalent, with its 4f electrons held in the core, so their moment and levels are left out. Its PAW file is pslibrary's, regenerated with an added f projector that was set by agreement with VASP.", "The gap in r²SCAN is usually too narrow, but the 4f levels that are left out, above all Pr's and Tb's, can really lie inside a wide gap, and make the real one narrower still."], "caution": "Some of these results are doubtful; see the notes after them.", "structure": {"cell": {"a": 7.808, "b": 12.318, "c": 10.427, "beta": 111.04}, "sites": [["K", "4e", 0, 0.1838, 0.25], ["Dy", "4e", 0, 0.8808, 0.25], ["P", "8f", 0.0427, 0.3283, 0.9976], ["P", "8f", 0.2193, 0.4767, 0.4396], ["O", "8f", 0.0567, 0.2418, 0.601], ["O", "8f", 0.068, 0.4288, 0.9105], ["O", "8f", 0.0982, 0.3707, 0.4324], ["O", "8f", 0.1455, 0.0107, 0.4177], ["O", "8f", 0.2132, 0.3, 0.1146], ["O", "8f", 0.2195, 0.0284, 0.6789]], "relaxed_in": "r²SCAN", "starting_structure": "a measured one from the Crystallography Open Database"}, "values": {"electron_mass_mₑ": 0.52, "electron_masses_by_direction_mₑ": {"along b": 0.5, "at 17° from a": 0.52, "at 17° from the normal to the ab plane": 0.56}, "electron_density_of_states_mass_mₑ": 0.52, "effective_density_of_conduction_states_at_300_K_per_cm3": 9.3e+18, "conduction_bottom_at": "Γ", "distance_to_the_next_conduction_band_eV": 0.64, "hole_mass_mₑ": 8.6, "hole_masses_by_direction_mₑ": {"at 3° from c": 3.3, "at 3° from the normal to the bc plane": 31, "along b": "over 50"}, "hole_density_of_states_mass_mₑ": 11, "effective_density_of_valence_states_at_300_K_per_cm3": 8.7e+20, "valence_top_at": "Γ", "distance_to_the_next_valence_band_eV": 0.01}, "ground_state": {"method": "r²SCAN", "program": "our DFT code", "energy_above_hull_meV_per_atom": 0, "magnetic_order_without_4f_moments": "none"}, "notes_on_the_results": {"notes": ["Holes, whose edge lies at Γ: 3.34 mₑ at 3° from c, 31.2 at 3° from the normal to the bc plane and 59 along b, with a harmonic mean of 8.62. Their density-of-states mass, with all bands and valleys, is 10.6 mₑ. At the edge's own wavevector, the next band lies 0.16 eV lower. Among the states within 0.1 eV of the edge, that vertical distance falls to about 0.01 eV."], "on_the_method": {"known_error": "We have no test on bands as narrow as its holes', whose masses depend strongly on the functional, and whose real carriers often hop as small polarons."}}, "run_times": {"this_property": ["Our DFT code, r²SCAN single point with band energies, 5 runs (36 atoms, 24 k-points): from 16 s (bands at 42 k-points) to 83 s (bands at 320 k-points) on 16 vCPUs (AMD EPYC), summing to 4.2 min.", "BoltzTraP2, band interpolation and Boltzmann transport (36 atoms, 6 bands, 472 irreducible k-points): 6 s on 4 vCPUs (AMD EPYC).", "Together these used 68 vCPU-minutes."]}}